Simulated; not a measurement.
{"formula": "C11H11BrO2S", "space_group": "Cc", "property": "Bader charges", "method": {"name": "r²SCAN+rVV10, with Bader's analysis of the density", "program": "our DFT code", "known_error": "In our tests on over 100 crystals, our DFT code's and VASP's mean charges of an element differed by 0.01 e in the median, and by about 0.3 e at most, in perchlorates, where our DFT code's match a calculation with all the electrons."}, "notes": ["Sites are numbered by element in the order of the structure's list, and are given only where an element's atoms differ by 0.05 e or more.", "A Bader charge is not an oxidation state: in a salt it's usually smaller, and in an alloy it also counts how the atoms share the space.", "Our own script averages the atoms' charges, and gives any maximum of the density on a bond between two like atoms of a non-metal or metalloid to those atoms.", "The remaining notes are on the crystal's structure and ground state.", "In a crystal of molecules, the gap in r²SCAN+rVV10 was typically 35 to 45% narrower than by G₀W₀ in our tests."], "values": {"mean_charges_e": {"C": 0.04, "H": 0.07, "O": -1.25, "S": 1.38, "Br": -0.1}, "charges_of_unlike_sites_e": {"C1": 0.06, "C2": -0.12, "C3": -0.02, "C4": 0.01, "C5": 0.01, "C6": -0.2, "C7": 0.47, "C8": -0.18, "C9": 0.0, "C10": 0.42, "C11": 0.04, "H1": 0.04, "H2": 0.06, "H3": 0.09, "H4": 0.06, "H5": 0.06, "H6": 0.06, "H7": 0.06, "H8": 0.12, "H9": 0.07, "H10": 0.08, "H11": 0.03, "O1": -1.34, "O2": -1.15}, "mean_basin_volumes_Å3": {"C": 10.1, "H": 6.4, "O": 16.5, "S": 16.0, "Br": 35.7}}, "structure": {"cell": {"a": 16.711, "b": 5.011, "c": 13.472, "beta": 106.38}, "sites": [["C", "4a", 0, 0.0305, 0], ["C", "4a", 0.0091, 0.3447, 0.8663], ["C", "4a", 0.0349, 0.1014, 0.6024], ["C", "4a", 0.0429, 0.2291, 0.9634], ["C", "4a", 0.2356, 0.0774, 0.8751], ["C", "4a", 0.2944, 0.3472, 0.5954], ["C", "4a", 0.3022, 0.2631, 0.8695], ["C", "4a", 0.3103, 0.4391, 0.7955], ["C", "4a", 0.389, 0.4264, 0.3355], ["C", "4a", 0.4236, 0.4605, 0.9331], ["C", "4a", 0.4323, 0.2258, 0.3002], ["H", "4a", 0.0317, 0.3185, 0.5948], ["H", "4a", 0.0997, 0.0423, 0.6358], ["H", "4a", 0.1039, 0.2883, 0.0113], ["H", "4a", 0.1807, 0.1109, 0.8101], ["H", "4a", 0.2194, 0.1046, 0.9477], ["H", "4a", 0.2558, 0.1289, 0.3717], ["H", "4a", 0.2585, 0.3885, 0.5158], ["H", "4a", 0.298, 0.1326, 0.6094], ["H", "4a", 0.3556, 0.4408, 0.6127], ["H", "4a", 0.4074, 0.1308, 0.2258], ["H", "4a", 0.4998, 0.4534, 0.1567], ["O", "4a", 0.2317, 0.2158, 0.1546], ["O", "4a", 0.3711, 0.2702, 0.9532], ["S", "4a", 0.2357, 0.4888, 0.6758], ["Br", "4a", 0.0732, 0.3901, 0.3219]], "relaxed_in": "r²SCAN+rVV10", "starting_structure": "a measured one from the Crystallography Open Database"}, "ground_state": {"method": "r²SCAN+rVV10", "program": "our DFT code", "energy_above_hull_meV_per_atom": 218, "magnetic_order": "none"}, "notes_on_the_results": {"notes": ["The remaining notes are on the crystal's structure and ground state.", "Its volume ends 5% smaller than in the measured structure from which it began. The calculation leaves out thermal and zero-point expansion."]}, "run_times": {"this_property": ["Our DFT code, r²SCAN+rVV10 single point with Bader charges (52 atoms, 80 k-points): 50 s on 16 vCPUs (Intel Xeon)."]}}